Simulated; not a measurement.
{"formula": "Ca2LaAu", "space_group": "Cmcm", "property": "relaxed structure and formation energy", "method": {"name": "r²SCAN", "program": "our DFT code", "known_error": "On alloys and other crystals with few anions or none in our tests, it missed measured formation enthalpies by 0.05 eV per atom and volumes by 1.5% on average. Its competing phases and elements may have used any of our builds. Put on one zero, their energies agreed within 0.13 meV per atom in nine of ten, but about one magnetic run in fifty ended in another state."}, "notes": ["A learned potential took the relaxation's first steps, and DFT finished it. No distortion of lower symmetry was looked for, except any that an order of spins or orbitals brings, so the crystal may be unstable against one.", "The values with spin–orbit coupling rest on a further run, with no atom moved and the spins started along c. All the others leave it out. In our tests on six compounds, our DFT code and VASP differed by 0.01 eV per atom on average in the coupling's effect on the formation energy.", "The hull is built from a list of measured and predicted phases of these elements, in the same method. Most of those were relaxed by a learned potential and then loosely by DFT, which in a few left the potential's cell as it was.", "In our tests the cohesive energies of 22 transition metals missed by 0.4 eV per atom on average, and a compound carries its elements' errors in proportion.", "The states at the Fermi level are averaged over about 0.1 eV.", "The formation energy is relative to fcc Ca, double hcp La and fcc Au.", "Our list of phases has no other structure of this formula, so none was compared.", "r²SCAN can give a metal moments that are too large, or that the real one lacks, and can choose the wrong order."], "caution": "Some of these results are doubtful; see the notes after them.", "structure": {"cell": {"a": 3.962, "b": 13.231, "c": 10.178}, "sites": [["Ca", "8f", 0, 0.1436, 0.0693], ["La", "4c", 0, 0.4297, 0.25], ["Au", "4c", 0, 0.7561, 0.25]], "relaxed_in": "r²SCAN", "before_relaxation": {"source": "a calculated one from the Alexandria database", "space_group": "Cmcm", "cell": {"a": 3.986, "b": 12.92, "c": 10.334}, "sites": [["Ca", "8f", 0, 0.14, 0.066], ["La", "4c", 0, 0.4257, 0.25], ["Au", "4c", 0, 0.7489, 0.25]]}}, "values": {"formation_energy_eV_per_atom": -0.44, "energy_above_hull_meV_per_atom": 55, "cohesive_energy_eV_per_atom": 3.32, "band_gap_eV": 0.0, "states_at_fermi_level_per_eV_per_atom": 0.99, "unenhanced_sommerfeld_coefficient_mJ_per_K2_per_mol_of_atoms": 2.33, "density_g_per_cm3": 5.18, "volume_Å3_per_atom": 33.35, "magnetic_order": "ferromagnetic", "kind_of_order_is_decided_in_this_method": false, "net_moment_μB_per_formula_unit": 0.21, "formation_energy_with_spin_orbit_eV_per_atom": -0.457, "band_gap_with_spin_orbit_eV": 0.0, "states_at_fermi_level_with_spin_orbit_per_eV_per_atom": 1.0, "dimensions_of_bonding": 3, "is_polar": false, "nearest_neighbours_Å": {"La–Au": 3.03, "Ca–Au": 3.09}, "neighbours": {"Ca": "3 Au (2 at 3.09 and 1 at 3.51 Å, the nearest two 80° apart), 6 Ca at 3.68 to 4.05 Å and 4 La (2 at 3.91 and 2 at 3.93 Å)", "La": "2 Au at 3.03 Å (82° apart), 8 Ca (4 at 3.91 and 4 at 3.93 Å) and 2 La at 3.96 Å", "Au": "2 La at 3.03 Å and 6 Ca (4 at 3.09 and 2 at 3.51 Å)"}, "shortest_distances_of_other_pairs_Å": {"Au–Au": 3.96}, "lowest_mixture_of_other_formulas": [{"formula": "Ca5Au2", "space_group": "C2/c", "share_of_atoms": 0.7, "formation_energy_eV_per_atom": -0.573, "structure_is_from": "the Materials Project"}, {"formula": "La2Au", "space_group": "Pnma", "share_of_atoms": 0.15, "formation_energy_eV_per_atom": -0.632, "structure_is_from": "the Materials Project"}, {"formula": "La", "share_of_atoms": 0.15}], "energy_above_that_mixture_meV_per_atom": 55}, "notes_on_the_results": {"notes": ["The magnetic order is undecided, since a rougher run with opposed spins, which are slight within the atomic spheres, ended near or below parallel spins and wasn't followed up."]}, "run_times": {"relaxation_and_ground_state": ["The learned potential PET-MAD, first guess at the structure, which DFT may not use (8 atoms): 13 s on 4 vCPUs (Intel Xeon).", "Our DFT code, r²SCAN single point, 7 runs (8 atoms): from 18 s (160 k-points, light settings) to 1.8 min (160 k-points, spin-polarised, light settings) on 4 vCPUs (Intel Xeon), summing to 6.8 min.", "Our DFT code, r²SCAN single point, 10 runs (spin-polarised): from 48 s (16 atoms, 96 k-points, light settings) to 5.2 min (32 atoms, 48 k-points, light settings) on 16 vCPUs (Intel Xeon), summing to 17 min.", "Our DFT code, r²SCAN relaxation, 4 runs: from 14 s (8 atoms, 180 k-points, 6 steps) to 64 s (16 atoms, 84 k-points, spin-polarised, 5 steps) on 16 vCPUs (Intel Xeon), summing to 2.9 min.", "Our DFT code, r²SCAN single point with band energies (8 atoms, 432 k-points, bands at 160 k-points, spin-polarised): 57 s on 16 vCPUs (Intel Xeon).", "Our DFT code, r²SCAN single point with density of states (8 atoms, 96 k-points, 768-point k-mesh for the density of states, spin-polarised): 24 s on 16 vCPUs (Intel Xeon).", "Our DFT code, r²SCAN+SOC single point with density of states (8 atoms, 96 k-points, 768-point k-mesh for the density of states): 2.5 min on 16 vCPUs (Intel Xeon).", "Together these used 6.8 vCPU-hours."]}}